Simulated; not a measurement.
{"formula": "LiMgBi", "space_group": "F-43m", "property": "piezoelectric response", "method": {"name": "r²SCAN+rVV10, from the Berry phases and stresses of strained cells, the Born charges and the vibrations at Γ, at 0 K, with the response to a field in r²SCAN", "program": "dft", "known_error": "In our tests of r²SCAN on three crystals like wurtzite, d₃₃ was 2 to 20% from the measured one, and a soft crystal's coefficients, or those whose electrons' and atoms' parts largely cancel, can be much further off."}, "notes": ["The coefficients are the independent ones of one domain, in Voigt's notation, with x along a and y in the plane of a and b. e is for a held strain, and d for a free crystal. Both change sign in the inverted crystal.", "The remaining notes are on the crystal's structure and ground state.", "The ground state's two gaps alone don't show whether spin–orbit coupling has inverted the bands.", "Without spin–orbit coupling, the gap in r²SCAN+rVV10 of a compound of Pb, Bi or Po can be far wider than the real one, as it is in PbTe and Bi₂Te₃.", "With spin–orbit coupling a gap in r²SCAN+rVV10 is usually too narrow, unless the bands are inverted, so it needn't be nearer the real one than the gap without."], "caution": "Some of these results are doubtful; see the notes after them.", "values": {"largest_longitudinal_e_C_per_m2": 0.04, "largest_longitudinal_d_pC_per_N": 0.7, "largest_shear_d_pC_per_N": 1.1, "size_of_hydrostatic_d_pC_per_N": 0.0, "largest_longitudinal_g_mV_m_per_N": 5.1, "largest_thickness_coupling_k2_percent": 0.0, "largest_shear_thickness_coupling_k2_percent": 0.0, "largest_clamped_film_e31f_C_per_m2": 0.03, "largest_harvesting_figure_GPa": 0.01, "e_C_per_m2": {"e14": 0.03}, "d_pC_per_N": {"d14": 1.1}, "elastic_constants_GPa": {"C11": 63.9, "C12": 21.8, "C44": 29.1}}, "structure": {"cell": {"a": 6.751}, "sites": [["Li", "4a", 0, 0, 0], ["Mg", "4b", 0.5, 0.5, 0.5], ["Bi", "4c", 0.25, 0.25, 0.25]], "relaxed_in": "r²SCAN+rVV10", "starting_structure": "a calculated one from the Materials Project"}, "ground_state": {"method": "r²SCAN+rVV10", "program": "dft", "energy_above_hull_meV_per_atom": 0, "magnetic_order": "none"}, "notes_on_the_results": {"notes": ["The longitudinal e is largest in size along [111], at +0.04 C/m². Of that, +0.29 comes from the electrons with the atoms held, and −0.25 from the atoms' shifts, to which the vibration at 204 cm⁻¹ (76% Mg, 13% Bi and 11% Li, by kinetic energy) gives −0.37.", "A plate's most nearly longitudinal thickness vibration has a coupling k² of under 0.1%, however the plate is cut. A shear thickness vibration's k² is under 0.1% in any cut.", "In a film that its substrate holds in the plane, the transverse coefficient e₃₁,f, which is the charge on its faces for a stretch in the plane, is up to 0.03 C/m² in size, with the film's normal along [001]. The harvesting figure e₃₁,f²/ε is under 0.1 GPa.", "In size, the largest longitudinal d is 0.7 pC/N, along [111]. The largest voltage coefficient g of a plate with electrodes on its faces, which is d over the free crystal's permittivity, both along its normal, is 5.1 mV m/N, along [111]. The largest shear coefficient of any cut is 1.1 pC/N in size, with the field along [001], and the shear in the plane normal to the field. The crystal isn't polar, so an equal pressure on all sides gives no polarisation.", "No total e here reaches 0.1 C/m², and two programs' values can differ by 0.02 C/m², so e and the figures that follow from it are rough.", "A run warned that its k-mesh is coarse for the Berry phase, since the states at two neighbouring points overlap by only 0.77. So e and the figures that follow from it may be off, by an amount that we haven't tested.", "Spin–orbit coupling more than halves the gap in r²SCAN+rVV10, so these values, which leave it out, may be far off."]}, "run_times": {"this_property": ["r²SCAN+rVV10 finite-difference Γ-point phonons with their ground state (3 atoms, 7×7×7 k-mesh): 20 s on 4 vCPUs (AMD EPYC).", "r²SCAN DFPT permittivity and Born charges with their ground state (3 atoms, 7×7×7 k-mesh, 11×11×11 k-mesh for the density and further k-points of its own for the field's response): 21 s on 4 vCPUs (AMD EPYC).", "r²SCAN+rVV10 single point with Berry-phase polarisation, 3 runs (3 atoms, 7×7×7 k-mesh): 6 to 9 s each on 4 vCPUs (AMD EPYC), summing to 24 s.", "Together these used 4.3 vCPU-minutes."]}}